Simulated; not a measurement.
{"formula": "Y2Pd3AgAl4", "space_group": "P-4m2", "property": "electric field gradients and quadrupole couplings", "method": {"name": "r²SCAN", "program": "our DFT code", "known_error": "In our tests on 74 crystals, 83 quadrupole couplings of various elements lay typically 10% from the measured ones, and within 25% four times in five, though small ones can be far off."}, "notes": ["The gradients are for atoms at rest. Vzz is the tensor's principal value of largest size. A coupling is the size of eQVzz/h, for the isotope's tabulated quadrupole moment Q (Stone, IAEA, INDC(NDS)-0833, 2021). A site's number counts its element's sites in the structure's order."], "caution": "Some of these results are doubtful; see the notes after them.", "structure": {"cell": {"a": 4.221, "c": 10.513}, "sites": [["Y", "2g", 0, 0.5, 0.2569], ["Pd", "1a", 0, 0, 0], ["Pd", "2g", 0, 0.5, 0.632], ["Ag", "1b", 0.5, 0.5, 0], ["Al", "1c", 0.5, 0.5, 0.5], ["Al", "1d", 0, 0, 0.5], ["Al", "2g", 0, 0.5, 0.8643]], "relaxed_in": "r²SCAN", "starting_structure": "a calculated one from the Alexandria database"}, "values": {"sites": {"Y": {"Vzz_1e21_V_per_m2": 4.02, "asymmetry": 0.09}, "Pd1": {"Vzz_1e21_V_per_m2": -2.21, "asymmetry": 0.0, "isotope": "105Pd", "quadrupole_coupling_size_MHz": 35.3, "highest_NQR_line_MHz": 10.6}, "Pd2": {"Vzz_1e21_V_per_m2": 2.03, "asymmetry": 0.21, "isotope": "105Pd", "quadrupole_coupling_size_MHz": 32.4, "highest_NQR_line_MHz": 9.65}, "Ag": {"Vzz_1e21_V_per_m2": null}, "Al1": {"Vzz_1e21_V_per_m2": -0.5, "asymmetry": 0.0, "Vzz_axis": "along c", "isotope": "27Al", "quadrupole_coupling_size_MHz": 1.78, "highest_NQR_line_MHz": 0.534}, "Al2": {"Vzz_1e21_V_per_m2": -0.57, "asymmetry": 0.0, "Vzz_axis": "along c", "isotope": "27Al", "quadrupole_coupling_size_MHz": 2.01, "highest_NQR_line_MHz": 0.604}, "Al3": {"Vzz_1e21_V_per_m2": -0.86, "asymmetry": 0.87, "Vzz_axis": "along c (towards a neighbouring Pd)", "isotope": "27Al", "quadrupole_coupling_size_MHz": 3.06, "highest_NQR_line_MHz": 0.826}}}, "ground_state": {"method": "r²SCAN", "program": "our DFT code", "energy_above_hull_meV_per_atom": 65, "magnetic_order": "none"}, "notes_on_the_results": {"notes": ["In 10²¹ V/m², Vzz comes out as −0.05 (asymmetry 0.00) at Ag. That isn't given as a value, since it changes much with the k-points.", "At Al1, a coarser mesh of k-points changes the gradient by 8%.", "At Al2, a coarser mesh of k-points changes the gradient by 8%.", "By Löwdin's projections, Al1's p orbital along the axis of Vzz holds 0.85 electrons, and the two across it 0.75 each on average; Al2's p orbital along the axis of Vzz holds 0.85 electrons, and the two across it 0.75 each on average; Al3's p orbital along the axis of Vzz holds 0.81 electrons, and the two across it 0.84 each on average. These counts move charge from anions to cations, so they compare only between sites with like neighbours, and to about 0.03 electron. In our tests an imbalance of under 0.2 electron followed the gradient poorly.", "The gradient at Pd1 and Pd2 is what is left of large parts that cancel. In our repeats of gradients over 0.3 × 10²¹ V/m² that passed our other checks, our DFT code's and VASP's sizes differed by over a quarter at 3 of 36 sites of Pd and 12 of 55 of Pt.", "At Y, Pd1 and Pd2, a coarser mesh of k-points may change the gradient by up to a quarter, or by 0.04 × 10²¹ V/m² where it is small.", "Where the asymmetry is near 1, Vzz's sign and axis say little."]}, "run_times": {"this_property": ["Our DFT code, r²SCAN single point with electric field gradients (10 atoms, 2,250 k-points): 29 s on 16 vCPUs (AMD EPYC).", "Our DFT code, r²SCAN single point with electric field gradients (10 atoms, 968 k-points): 38 s on 4 vCPUs (AMD EPYC).", "Our DFT code, r²SCAN single point (10 atoms, 486 k-points): 36 s on 4 vCPUs (AMD EPYC).", "Together these used 13 vCPU-minutes."]}}